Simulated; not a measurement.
{"molecule": "RuCl", "what": "How ruthenium monochloride ionises, takes up an electron and breaks into ions, in the gas", "formula": "ClRu", "about": "Each species is calculated as one molecule in vacuum, in its lowest form found. Molecules are chosen to fill series, and some have never been made.", "series": ["The ions of MCl, in the gas", "The ions of RuX, in the gas", "The ions of RuOₙCl, in the gas", "The ions of RuHₙCl, in the gas", "The ions of RuFₙCl, in the gas", "The ions of RuClₙ, in the gas", "The ions of RuClBrₙ, in the gas", "The ions of RuCl(CO)ₙ, in the gas", "Ions by the loss of Cl from MCl, in the gas", "Ions by the loss of X from RuX, in the gas", "Ions by the loss of Cl from RuOₙCl, in the gas", "Ions by the loss of Cl from RuHₙCl, in the gas", "Ions by the loss of Cl from RuFₙCl, in the gas", "Ions by the loss of Cl from RuClₙ, in the gas", "Ions by the loss of Cl from RuClBrₙ, in the gas", "Ions by the loss of Cl from RuCl(CO)ₙ, in the gas"], "method": {"program": "PySCF 2.15.1, with density fitting. Our own code converges most of its orbitals, by direct minimisation, moves the atoms, and does some of its sums in a faster order.", "structures": "Relaxed in ωB97X-D3(BJ) and def2-TZVP (def2-SVP on C and H past 12 atoms), with core potentials beyond Kr, and with diffuse s and p functions for an anion. Differences of its forces gave the harmonic vibrations. Hirshfeld's charges and spins rest on spherical, spin-restricted Hartree–Fock atoms in their ground configurations, with fractional fillings.", "search": "A neutral's shapes, conformers and spins were searched with the learned potential OrbMol-v2, and then with DFT. Each ion was relaxed in its likely spins, first in def2-SVP, from the neutral's structure, from forms that the potential proposed and, with up to 8 atoms, from stretched and bent ones. It's the lowest form that any start reached, even if its bonds changed. Other isomers weren't searched for, and may lie lower.", "energies": "Differences of single points on those structures, with all electrons and scalar relativity (X2C), in x2c-TZVPPall with diffuse s, p and d functions (on H, x2c-TZVPall with a diffuse s). Each electronic state is the lowest found in ωB97X-D3(BJ), and the other methods start from it. Open shells are unrestricted, and so is a singlet where that was found to lower it. The main method is ωB97M-V, whose VV10 term is added after convergence, and B2GP-PLYP is a double hybrid. Each species has the spin that is lowest in ωB97M-V, unless all three other functionals put another lower. PBE0, and r²SCAN more so, tend to spread a hole or an extra electron too widely, which makes such ions too stable. An anion counts only if it holds its electron, in ωB97M-V and at its own structure, since the energy of one that doesn't depends on the basis.", "CCSD(T)": "On BHandHLYP's determinant of the same state, in x2c-QZVPPall with diffuse s to f functions (on H, x2c-TZVPPall with diffuse s and p). The empty orbitals are cut to the natural ones with fillings over about 10⁻⁴, and MP2 adds the rest. The valence is correlated, with the outer core of groups 1 to 12 and the filled d shell of groups 13 and 14. It isn't extrapolated to a complete basis.", "shared_terms": "Every method's value includes the same spin–orbit shift, from two-component X2C with Boettger's screening, in a split-valence basis, with 30% exact and 70% non-collinear Slater exchange, whose spin part is scaled where a transition metal's spin would otherwise change. In tests that scaling itself lowered a state by up to 0.14 eV (2% of an ionisation energy), and which states had it isn't recorded. The shift can also miss much of a degenerate level's lowering, which matters most in small radicals of heavy metals. Adiabatic values and thresholds are for 0 K, with the same unscaled zero-point energies. Vertical ones have none. An affinity is positive where the anion lies below the neutral.", "neutrals_whose_search_was_refined_in_PBE0-D3(BJ)_in_dft": ["RuCl"]}, "checks_against_measurements": ["On 24 measured vertical ionisation energies of transition metals' compounds (d⁰ and d¹⁰ halides and oxides, metallocenes and two carbonyls), ωB97M-V is off by a mean of 0.22 eV (2.3%), which passes the limit of 5% that was set beforehand, as do its trends. It had no case like this one, so this counts as unchecked.", "On 23 measured adiabatic ionisation energies of transition metals' compounds (small oxides, carbonyls, Cp compounds and three monofluorides), ωB97M-V is off by a mean of 0.22 eV (2.9%), which passes the limit of 5% that was set beforehand, as do its trends. It had no case like this one, so this counts as unchecked.", "On 36 measured adiabatic electron affinities of transition metals' compounds (mostly oxides and carbonyls, with only two halides), ωB97M-V is off by a mean of 0.20 eV (9.8%), which passes the limit of 12% that was set beforehand, as do its trends. It had no case like this one, so this counts as unchecked.", "On 14 measured vertical detachment energies (two thirds of them of metal halides' closed-shell anions), ωB97M-V is off by a mean of 0.13 eV (2.7%), but that is too few to judge. It gave no value for 1 more. Its mean signed error is -2.0%, and its largest is 0.22 eV. Its differences between related molecules are 17% off, and 5 of the 5 that are clearly not zero have the right sign. The other methods' mean errors are PBE0-D3(BJ) 11.1% on 14, r²SCAN-D4 15.0% on 14, B2GP-PLYP-D3(BJ) 5.4% on 14, CCSD(T) 1.2% on 14.", "On 16 measured thresholds of dissociative ionisation (of halomethanes, three hydrides and three carbonyls), ωB97M-V is off by a mean of 0.25 eV (2.1%), which passes the limit of 3% that was set beforehand, as do its trends. It had no case like this one, so this counts as unchecked.", "Vertical affinities and the other thresholds have no check of their own."], "check_of_the_search": "120 of these molecules, of up to 25 atoms, were drawn at random and calculated again from other starts, with twice the search. Of 63 main-group ones, 59 kept their ionisation energies and adiabatic affinity within 0.05 eV (about 0.5% of an ionisation energy), and in 1 a value changed by over 0.2 eV or only one search found the ion. Of 57 with a transition metal, 54 kept their ionisation energies and adiabatic affinity within 0.05 eV (about 0.5% of an ionisation energy), and in none a value changed by over 0.2 eV or only one search found the ion.", "check_in_a_second_code": "Psi4 1.11 repeated ωB97M-V's single points for 56 small molecules drawn at random, from its own first guess and with no search for the electronic state. Of 99 adiabatic ionisation energies and affinities, 88 agree within 0.02 eV (about 0.2% of an ionisation energy, or 1% of an affinity), and 9 differ by over 0.1 eV. In 8 of those Psi4's total energies are the higher, as they would be if it stopped in a higher state. The median difference is 0.3 meV. ", "doubts": ["One determinant may give only part of the spin–orbit lowering of the free Ru, so thresholds that produce it may be too high.", "One determinant may give only part of the spin–orbit lowering of the free Ru⁺, so thresholds that produce it may be too high.", "One determinant may give only part of the spin–orbit lowering of the free Ru⁻, so thresholds that produce it may be too high.", "Some of these results are doubtful; see the notes after them."], "ionisation": {"vertical_ionisation_energy": {"eV": {"ωB97M-V": 8.41, "PBE0-D3(BJ)": 8.27, "r²SCAN-D4": 8.16, "B2GP-PLYP-D3(BJ)": 8.29, "CCSD(T)": 8.22}, "agreement": "They agree on its sign, and span 0.25 eV (3% of ωB97M-V's).", "of_which_eV": {"spin–orbit": 0.16}}, "adiabatic_ionisation_energy": {"eV": {"ωB97M-V": 8.3, "PBE0-D3(BJ)": 8.15, "r²SCAN-D4": 8.05, "B2GP-PLYP-D3(BJ)": 8.18, "CCSD(T)": 8.12}, "agreement": "They agree on its sign, and span 0.25 eV (3% of ωB97M-V's).", "of_which_eV": {"zero-point": 0.01, "spin–orbit": 0.16}}, "the_ion's_relaxation_from_the_neutral's_structure_in_ωB97M-V_eV": -0.11, "the_orbital_that_is_emptied_in_ωB97M-V": {"percent_on": {"Ru 4d": 90, "Cl 3p": 9}, "rms_radius_Å": 1.2, "without_that_electron_it_is_a": "quintet"}}, "attachment": {"vertical_electron_affinity": {"eV": {"ωB97M-V": 1.16, "PBE0-D3(BJ)": 1.27, "r²SCAN-D4": 1.46, "B2GP-PLYP-D3(BJ)": 1.34, "CCSD(T)": 1.52}, "agreement": "They agree on its sign, and span 0.36 eV (31% of ωB97M-V's).", "of_which_eV": {"spin–orbit": -0.15}}, "adiabatic_electron_affinity": {"eV": {"ωB97M-V": 1.24, "PBE0-D3(BJ)": 1.33, "r²SCAN-D4": 1.51, "B2GP-PLYP-D3(BJ)": 1.4, "CCSD(T)": 1.57}, "agreement": "They agree on its sign, and span 0.33 eV (27% of ωB97M-V's).", "of_which_eV": {"zero-point": 0.01, "spin–orbit": -0.15}}, "anion's_vertical_detachment_energy": {"eV": {"ωB97M-V": 1.3, "PBE0-D3(BJ)": 1.41, "r²SCAN-D4": 1.61, "B2GP-PLYP-D3(BJ)": 1.46, "CCSD(T)": 1.64}, "agreement": "They agree on its sign, and span 0.34 eV (26% of ωB97M-V's).", "of_which_eV": {"spin–orbit": -0.15}}, "the_ion's_relaxation_from_the_neutral's_structure_in_ωB97M-V_eV": -0.07, "the_extra_electron's_orbital_in_the_relaxed_anion_in_ωB97M-V": {"percent_on": {"Ru 5s": 70, "Cl 3p": 8, "Ru 4d": 4, "beyond the free atoms' filled and partly filled shells": 15}, "rms_radius_Å": 2.2, "without_that_electron_it_is_a": "quartet"}}, "breaking": {"a_threshold_is": "The least energy that an electron has to bring, for two parts at rest in their lowest forms. An ion can appear later than that, since no barrier or rate of breaking is calculated, and attachment happens only at the molecule's resonances, which aren't calculated either. A negative threshold means that the step gives out energy. To break a bond into neutrals or an ion pair, an electron usually has to excite the molecule first, which can take several eV more than the energy given. Only the breaks that are listed were calculated, and another, such as one within a ligand or the loss of H2 or HX, may need less.", "breaks": [{"parts": [{"species": "Ru", "name": "ruthenium atom", "spins": {"Ru": "quintet", "Ru⁺": "quartet", "Ru⁻": "quartet"}, "in_ωB97M-V_eV": {"adiabatic ionisation energy": 6.88, "adiabatic electron affinity": 0.95}}, {"species": "Cl", "name": "chlorine atom", "spins": {"Cl": "doublet", "Cl⁺": "triplet", "Cl⁻": "singlet"}, "in_ωB97M-V_eV": {"adiabatic ionisation energy": 12.99, "adiabatic electron affinity": 3.59}}], "thresholds": [{"bond dissociation energy at 0 K": "RuCl → Ru + Cl", "eV": {"ωB97M-V": 3.94, "PBE0-D3(BJ)": 3.69, "r²SCAN-D4": 3.76, "B2GP-PLYP-D3(BJ)": 3.67, "CCSD(T)": 3.64}, "agreement": "They agree on its sign, and span 0.30 eV (8% of ωB97M-V's).", "of_which_eV": {"zero-point": -0.02, "spin–orbit": 0.12}}, {"dissociative ionisation": "e⁻ + RuCl → Ru⁺ + Cl + 2 e⁻", "eV": {"ωB97M-V": 10.82, "PBE0-D3(BJ)": 11.0, "r²SCAN-D4": 11.27, "B2GP-PLYP-D3(BJ)": 10.82, "CCSD(T)": 10.85}, "agreement": "They agree on its sign, and span 0.45 eV (4% of ωB97M-V's).", "of_which_eV": {"zero-point": -0.02, "spin–orbit": -0.03}, "dissociation_energy_of_RuCl⁺_into_these_in_ωB97M-V_eV": 2.52}, {"dissociative ionisation": "e⁻ + RuCl → Ru + Cl⁺ + 2 e⁻", "eV": {"ωB97M-V": 16.93, "PBE0-D3(BJ)": 16.67, "r²SCAN-D4": 16.79, "B2GP-PLYP-D3(BJ)": 16.56, "CCSD(T)": 16.54}, "agreement": "They agree on its sign, and span 0.39 eV (2% of ωB97M-V's).", "of_which_eV": {"zero-point": -0.02, "spin–orbit": 0.15}, "dissociation_energy_of_RuCl⁺_into_these_in_ωB97M-V_eV": 8.63}, {"dissociative attachment": "e⁻ + RuCl → Ru⁻ + Cl", "eV": {"ωB97M-V": 3.0, "PBE0-D3(BJ)": 2.92, "r²SCAN-D4": 2.92, "B2GP-PLYP-D3(BJ)": 2.81, "CCSD(T)": 2.61}, "agreement": "They agree on its sign, and span 0.39 eV (13% of ωB97M-V's).", "of_which_eV": {"zero-point": -0.02, "spin–orbit": 0.11}, "dissociation_energy_of_RuCl⁻_into_these_in_ωB97M-V_eV": 4.23}, {"dissociative attachment": "e⁻ + RuCl → Ru + Cl⁻", "eV": {"ωB97M-V": 0.36, "PBE0-D3(BJ)": 0.17, "r²SCAN-D4": 0.19, "B2GP-PLYP-D3(BJ)": 0.16, "CCSD(T)": 0.12}, "agreement": "They agree on its sign, and span 0.24 eV (67% of ωB97M-V's).", "of_which_eV": {"zero-point": -0.02, "spin–orbit": 0.16}, "dissociation_energy_of_RuCl⁻_into_these_in_ωB97M-V_eV": 1.6}, {"ion pair": "e⁻ + RuCl → Ru⁺ + Cl⁻ + e⁻", "eV": {"ωB97M-V": 7.24, "PBE0-D3(BJ)": 7.49, "r²SCAN-D4": 7.7, "B2GP-PLYP-D3(BJ)": 7.31, "CCSD(T)": 7.33}, "agreement": "They agree on its sign, and span 0.46 eV (6% of ωB97M-V's).", "of_which_eV": {"zero-point": -0.02, "spin–orbit": 0.01}}]}], "notes": ["In ωB97M-V the lowest dissociative ionisation here is e⁻ + RuCl → Ru⁺ + Cl + 2 e⁻, at 10.82 eV. It's the lowest in the other methods too.", "In ωB97M-V the lowest dissociative attachment here is e⁻ + RuCl → Ru + Cl⁻, at 0.36 eV. It's the lowest in the other methods too."]}, "structures": [{"species": "RuCl", "spin": "quartet", "⟨S²⟩_in_ωB97M-V": 3.76, "spins_relaxed": ["doublet", "quartet"], "in_ωB97X-D3(BJ)": {"parts": [{"part": "Ru", "count": 1, "Hirshfeld_charge_e": 0.36, "Hirshfeld_spin": 2.89}, {"part": "Cl", "count": 1, "distances_Å": {"Ru–Cl": 2.265}, "Hirshfeld_charge_e": -0.36, "Hirshfeld_spin": 0.11}], "zero_point_energy_eV": 0.022, "harmonic_wavenumbers_cm⁻¹": "358", "atoms_Å": "Ru 0.000 0.000 0.000; Cl 0.238 1.014 2.011"}}, {"species": "RuCl⁺", "spin": "quintet", "⟨S²⟩_in_ωB97M-V": 6.01, "spins_relaxed": ["singlet", "triplet", "quintet", "septet"], "starts_relaxed": {"by DFT": 7}, "in_ωB97X-D3(BJ)": {"parts": [{"part": "Ru", "count": 1, "Hirshfeld_charge_e": 0.98, "Hirshfeld_spin": 3.48}, {"part": "Cl", "count": 1, "distances_Å": {"Ru–Cl": 2.138}, "Hirshfeld_charge_e": 0.02, "Hirshfeld_spin": 0.52}], "zero_point_energy_eV": 0.029, "harmonic_wavenumbers_cm⁻¹": "466", "atoms_Å": "Ru 0.000 0.000 0.000; Cl 0.222 0.990 1.882"}}, {"species": "RuCl⁻", "spin": "quintet", "⟨S²⟩_in_ωB97M-V": 6.01, "spins_relaxed": ["singlet", "triplet", "quintet"], "electronic_energies_of_other_low_spins_over_this_one_eV": {"triplet": {"ωB97M-V": 0.17, "PBE0-D3(BJ)": 0.31, "r²SCAN-D4": 0.39, "B2GP-PLYP-D3(BJ)": 0.38, "note": "This is a mixture of spins (⟨S²⟩ is 2.71 in ωB97M-V), so the pure triplet's gap may differ much."}}, "starts_relaxed": {"by DFT": 9}, "in_ωB97X-D3(BJ)": {"parts": [{"part": "Ru", "count": 1, "Hirshfeld_charge_e": -0.48, "Hirshfeld_spin": 3.83}, {"part": "Cl", "count": 1, "distances_Å": {"Ru–Cl": 2.39}, "Hirshfeld_charge_e": -0.52, "Hirshfeld_spin": 0.17}], "zero_point_energy_eV": 0.016, "harmonic_wavenumbers_cm⁻¹": "256", "atoms_Å": "Ru 0.000 0.000 0.000; Cl 0.264 1.112 2.099"}}], "notes_on_the_results": {"doubts": ["ωB97M-V is 0.39 eV from CCSD(T) for e⁻ + RuCl → Ru + Cl⁺ + 2 e⁻ (and over 0.35 eV for the vertical electron affinity and 1 more threshold), so the main value is unsure.", "The spin–orbit shift, which is only rough for a transition metal's ions, is 0.16 eV for e⁻ + RuCl → Ru + Cl⁻ (and over 0.1 eV for the vertical electron affinity, the anion's vertical detachment energy, the adiabatic electron affinity, the vertical ionisation energy, the adiabatic ionisation energy and 3 more thresholds).", "The lowest state of RuCl⁻ at the neutral's structure differs from the neutral's by more than one electron's orbital, so a spectrum's first strong band may be another's.", "The lowest state of RuCl at the anion's structure differs from the anion's by more than one electron's orbital, so a spectrum's first strong band may be another's."]}, "run_times": ["ωB97X-D3(BJ) relaxations of a neutral species, with its vibrations, and its single points in four functionals and with spin–orbit coupling, and its ions at that structure, its Hartree–Fock orbitals and its dipole in small fields, in PySCF, 3 runs (1 to 2 atoms): 20 to 379 s each on 4 vCPUs (AMD EPYC).", "CCSD(T) in a quadruple-zeta basis, in PySCF, 3 runs (2 atoms): 70 to 306 s each on 8 vCPUs (AMD EPYC, Intel Xeon).", "ωB97X-D3(BJ) relaxations of a cation, with its vibrations, and its single points in four functionals and with spin–orbit coupling, in PySCF, 3 runs (1 to 2 atoms): 14 to 116 s each on 4 vCPUs (AMD EPYC).", "ωB97X-D3(BJ) relaxations of an anion, with its vibrations, and its single points in four functionals and with spin–orbit coupling, in PySCF, 3 runs (1 to 2 atoms): 13 to 406 s each on 4 vCPUs (AMD EPYC).", "CCSD(T) in a quadruple-zeta basis, in PySCF, 6 runs (1 atoms): 6 to 47 s each on 4 vCPUs (AMD EPYC)."]}